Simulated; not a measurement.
{"material": "A free film of polar orthorhombic (Pca2₁) Hf0.5Zr0.5O2 with (100) faces, 6 layers of cations thick, in a 1×2 cell, at its crystal's own lattice, bare, doped with 1 × (1 Sr for Hf and 1 O vacancy) in the cell", "series": ["A free film of Hf0.5Zr0.5O2, 6 layers of cations thick, with 4 in each, at its crystal's own lattice, doped with 1 × (1 Sr for Hf and 1 O vacancy) in the cell. What changes is the phase and its face.", "A free film of a compound in the phase polar orthorhombic (Pca2₁) with (100) faces, 6 layers of cations thick, in a 1×2 cell, at its crystal's own lattice, bare, doped with 1 × (1 Sr for the host's cation and 1 O vacancy) in the cell. What changes is the compound.", "A free film of polar orthorhombic (Pca2₁) Hf0.5Zr0.5O2 with (100) faces, 6 layers of cations thick, in a 1×2 cell, at its crystal's own lattice, bare, doped with 1 × (a dopant's neutral group) in the cell. What changes is the dopant."], "method": "Plane-wave PAW DFT in VASP 6.6.1, with static nuclei and a 600 eV cutoff, on a neutral periodic film of Zr12Hf11SrO47 with 14 Å of vacuum and a dipole correction. It was cut from the crystal's r²SCAN+rVV10 structure (indexed on a cell of 5.248, 5.039 and 5.061 Å at 90.0°, 90.2° and 90.0°), with a face of 5.039 × 10.123 Å at 90.0°. Hf and Zr fill alternate planes, which cross the film. Energies are on a 2×1 k-mesh that is shifted off Γ. Levels are on a 2×1 one with Γ, which can miss a band's edge, and so are HSE06's energies, as differences from r²SCAN+rVV10's. One-shot HSE06 is HSE06's energy and levels on r²SCAN+rVV10's orbitals, without self-consistency. There is no vibrational energy, substrate or electrode. The cell has 24 cation sites, 4 in each layer, so the dopants aren't dilute. At each depth the learned potential PET-MAD, with an electrostatic term of ours, searched their sites and surroundings, from the undoped film's r²SCAN+rVV10 structure. The dopants stay in the named layers of cations, or for an anion beside them, and anything that only balances their charge may lie about a layer further. The middle is only 2 layers under a face's, so it isn't the bulk. It is both central layers, which dopants may share, so the sign of the vacuum's step there can depend on which the search took. A dopant may also take a Zr's place, and that Zr then takes a nearby Hf's in its layer. r²SCAN+rVV10 relaxed the lowest few, with every atom free and steps from PET-MAD, and the other functionals' values are single points on the lowest that keeps the phase, or failing that the lowest. For the solution energy the undoped film takes up 1 cation of rock-salt SrO and gives off 1 cation of monoclinic HfO2. By our own mark, a doped film keeps its phase if the bonds of the half of its cations that lie furthest from the dopants are, as vectors, within 0.16 Å of the undoped film's on average.", "known_errors": ["r²SCAN+rVV10's segregation energies, against 4 estimated from annealed surfaces (Y in ZrO2 and Al2O3, Ca in MgO and Mg in Al2O3): 143% off on average (our mark is 50%), and 3 are too large in size; 4 of 4 have the right sign. This missed our marks. Their trends across dopants, and the solution energies, are unchecked.", "The crystals' ionisation energies in HSE06, one-shot or self-consistent, against 9 from photoemission on oxides and GaN: 7% off on average (our mark is 10%), and 3 are too large in size; the changes between them are 71% off (mark 50%), and 24 of 27 go the right way. This missed our marks.", "A search with twice the effort, from another seed, found a lower form, by over 0.05 eV a cell, in 3 of 35 of the dopants' depths that keep their phase. The largest gain was 1.05 eV a cell, or 70% of their mean solution energy.", "In PBEsol, Quantum ESPRESSO's energies for each area differ from VASP's by 1.1% on average, in 82 of our bare films.", "On average over the 306 of our bare Hf0.5Zr0.5O2 films that had both, one-shot HSE06 differs from self-consistent HSE06 by 0.2% in the energy for each area, +0.05 eV (+0.6%) in the ionisation energy and +0.13 eV (+2.4%) in the gap.", "A dopant's own empty level may be further off. One-shot gaps are wider than self-consistent ones by 10% in TiO2, 32% in CeO2, and within 5% of them in our other compounds that had both.", "A doped film often has several nearly tied forms, and which is lowest can change the vacuum's step by 1 eV, or as much as its whole size."], "doubts": ["Some of these results are doubtful; see the notes after them."], "thickness_at_the_crystal's_density_nm": 1.57, "segregation_energy_eV_per_Sr": {"about": "The film's energy with the dopants there, over that with them in its middle.", "in the top layer": {"r²SCAN+rVV10": -2.062, "r²SCAN": -1.914, "PBEsol": -1.859, "LDA": -2.054, "one-shot HSE06": -1.847, "methods_agree_on_the_sign": "yes"}, "in the second layer": {"r²SCAN+rVV10": -0.68, "r²SCAN": -0.639, "PBEsol": -0.724, "LDA": -0.811, "one-shot HSE06": -0.695, "methods_agree_on_the_sign": "yes"}}, "about_the_edges": "Against the vacuum beside each face. The film's own edges are its last filled and first empty levels, wherever in the film they lie.", "the_undoped_film's_own_edges_eV": {"r²SCAN+rVV10": {"top": {"ionisation_energy": 7.39, "electron_affinity": 3.5}, "bottom": {"ionisation_energy": 7.58, "electron_affinity": 3.69}, "gap": 3.89}, "one-shot HSE06": {"top": {"ionisation_energy": 8.16, "electron_affinity": 3.04}, "bottom": {"ionisation_energy": 8.35, "electron_affinity": 3.23}, "gap": 5.12}}, "about_the_sites": "Coordinations are Hoppe's effective ones, with their weighted bond lengths, and charges are Bader's. A vacancy's place is the undoped film's O site that is left over when the others are paired with the doped film's anions. Those often move so that two or more sites share the vacancy, and another of them, a few Å away, could then as well have been given.", "with_the_dopants": {"in the top layer": {"search": "PET-MAD relaxed 579 starts, of which 82 left the phase, and r²SCAN+rVV10 relaxed 4. Of PET-MAD's starts, 7 came from the forms that like dopants or hosts take. The others ended +0.01 (out of the phase), +0.05 and +0.05 eV from this one.", "r²SCAN+rVV10_change_in_the_bonds_far_from_them_A": 0.02, "that_change_in_each_layer_from_the_top_A": [0.82, 0.38, 0.12, 0.03, 0.01, 0.01], "solution_energy_eV_per_Sr": {"r²SCAN+rVV10": -0.75, "r²SCAN": -0.659, "PBEsol": -0.792, "LDA": -1.052, "one-shot HSE06": -0.677, "methods_agree_on_the_sign": "yes"}, "change_from_the_undoped_film_in_the_top's_vacuum_over_the_bottom's_eV": {"r²SCAN+rVV10": -1.18, "r²SCAN": -1.18, "PBEsol": -1.15, "LDA": -1.15}, "the_film's_own_edges_eV": {"r²SCAN+rVV10": {"top": {"ionisation_energy": 6.21, "electron_affinity": 2.27}, "bottom": {"ionisation_energy": 7.59, "electron_affinity": 3.64}, "gap": 3.95}, "one-shot HSE06": {"top": {"ionisation_energy": 6.99, "electron_affinity": 1.99}, "bottom": {"ionisation_energy": 8.36, "electron_affinity": 3.37}, "gap": 4.99}}, "r²SCAN+rVV10_sites": [{"what": "Sr", "depth_under_the_top_layer_A": -0.61, "coordination": 4.9, "bond_A": 2.517, "bader_charge_e": 1.65}, {"what": "O vacancy", "depth_under_the_top_layer_A": -1.07, "distances_to_those_before_A": [2.29]}]}, "in the second layer": {"search": "PET-MAD relaxed 616 starts, of which 147 left the phase, and r²SCAN+rVV10 relaxed 1. Of PET-MAD's starts, 12 came from the forms that like dopants or hosts take.", "r²SCAN+rVV10_change_in_the_bonds_far_from_them_A": 0.03, "that_change_in_each_layer_from_the_top_A": [0.59, 0.52, 0.17, 0.04, 0.02, 0.01], "solution_energy_eV_per_Sr": {"r²SCAN+rVV10": 0.631, "r²SCAN": 0.616, "PBEsol": 0.343, "LDA": 0.19, "one-shot HSE06": 0.476, "methods_agree_on_the_sign": "yes"}, "change_from_the_undoped_film_in_the_top's_vacuum_over_the_bottom's_eV": {"r²SCAN+rVV10": -0.33, "r²SCAN": -0.33, "PBEsol": -0.33, "LDA": -0.33}, "the_film's_own_edges_eV": {"r²SCAN+rVV10": {"top": {"ionisation_energy": 7.07, "electron_affinity": 2.99}, "bottom": {"ionisation_energy": 7.59, "electron_affinity": 3.51}, "gap": 4.07}, "one-shot HSE06": {"top": {"ionisation_energy": 7.84, "electron_affinity": 2.61}, "bottom": {"ionisation_energy": 8.36, "electron_affinity": 3.13}, "gap": 5.23}}, "r²SCAN+rVV10_sites": [{"what": "Sr", "depth_under_the_top_layer_A": 2.35, "coordination": 6.3, "bond_A": 2.477, "bader_charge_e": 1.6}, {"what": "O vacancy", "depth_under_the_top_layer_A": 1.84, "distances_to_those_before_A": [1.54]}]}, "in the middle": {"search": "PET-MAD relaxed 610 starts, of which 298 left the phase, and r²SCAN+rVV10 relaxed 4. Of PET-MAD's starts, 9 came from the forms that like dopants or hosts take. The others ended +0.02 (out of the phase), +0.05 and +0.06 eV from this one.", "r²SCAN+rVV10_change_in_the_bonds_far_from_them_A": 0.12, "that_change_in_each_layer_from_the_top_A": [0.03, 0.04, 0.16, 0.43, 0.48, 0.42], "solution_energy_eV_per_Sr": {"r²SCAN+rVV10": 1.312, "r²SCAN": 1.255, "PBEsol": 1.067, "LDA": 1.002, "one-shot HSE06": 1.171, "methods_agree_on_the_sign": "yes"}, "change_from_the_undoped_film_in_the_top's_vacuum_over_the_bottom's_eV": {"r²SCAN+rVV10": 0.61, "r²SCAN": 0.61, "PBEsol": 0.56, "LDA": 0.55}, "the_film's_own_edges_eV": {"r²SCAN+rVV10": {"top": {"ionisation_energy": 7.65, "electron_affinity": 3.8}, "bottom": {"ionisation_energy": 7.24, "electron_affinity": 3.38}, "gap": 3.85}, "one-shot HSE06": {"top": {"ionisation_energy": 8.42, "electron_affinity": 3.35}, "bottom": {"ionisation_energy": 8.0, "electron_affinity": 2.93}, "gap": 5.07}}, "r²SCAN+rVV10_sites": [{"what": "Sr", "depth_under_the_top_layer_A": 8.09, "coordination": 6.1, "bond_A": 2.404, "bader_charge_e": 1.58}, {"what": "O vacancy", "depth_under_the_top_layer_A": 9.08, "distances_to_those_before_A": [1.86]}]}}, "r²SCAN+rVV10_structure_with_the_dopants_in_the_top_layer": {"cell_A": [[5.039, 0.0, 0.0], [0.0, 10.123, 0.0], [0.0, 0.0, 29.2]], "fractional_positions": {"O": "0.9769 0.2517 0.7607; 0.2457 0.7624 0.7606; 0.6360 0.5476 0.7535; 0.8992 0.0122 0.7027; 0.1138 0.4672 0.7000; 0.5035 0.2510 0.6937; 0.4067 0.0038 0.6768; 0.5463 0.7516 0.6761; 0.0396 0.7268 0.6708; 0.5844 0.4920 0.6662; 0.9979 0.2437 0.6654; 0.0211 0.0169 0.6096; 0.0676 0.5213 0.6082; 0.5353 0.2364 0.6005; 0.4894 0.7402 0.5903; 0.5131 0.9870 0.5883; 0.5323 0.4902 0.5815; 0.9957 0.7594 0.5781; 0.0599 0.2809 0.5739; 0.9296 0.0336 0.5208; 0.9296 0.5286 0.5183; 0.4569 0.2323 0.5083; 0.4467 0.7353 0.5043; 0.4528 0.9854 0.4964; 0.4548 0.4856 0.4943; 0.9257 0.7812 0.4827; 0.9271 0.2796 0.4813; 0.0411 0.0326 0.4299; 0.0426 0.5325 0.4287; 0.5177 0.2353 0.4178; 0.5213 0.7359 0.4162; 0.5148 0.9865 0.4044; 0.5161 0.4868 0.4035; 0.0463 0.7797 0.3911; 0.0466 0.2803 0.3908; 0.9389 0.0269 0.3384; 0.9406 0.5262 0.3375; 0.4672 0.2348 0.3290; 0.4661 0.7353 0.3282; 0.4638 0.9857 0.3094; 0.4646 0.4859 0.3088; 0.9454 0.7684 0.3007; 0.9450 0.2686 0.3005; 0.9832 0.9999 0.2452; 0.9837 0.5003 0.2445; 0.4786 0.2318 0.2397; 0.4799 0.7324 0.2393", "Sr": "0.7920 0.8192 0.7466", "Zr": "0.7783 0.3879 0.7229; 0.1777 0.1419 0.7166; 0.2879 0.3734 0.6350; 0.2567 0.8607 0.6343; 0.7341 0.3548 0.5420; 0.7144 0.8628 0.5401; 0.2492 0.3599 0.4508; 0.2501 0.8596 0.4502; 0.7257 0.8613 0.3603; 0.7277 0.3616 0.3602; 0.2414 0.8610 0.2703; 0.2401 0.3615 0.2701", "Hf": "0.3300 0.6290 0.7162; 0.7120 0.0997 0.6450; 0.7607 0.6371 0.6286; 0.2470 0.1116 0.5544; 0.2537 0.6050 0.5487; 0.7188 0.1099 0.4618; 0.7208 0.6093 0.4604; 0.2489 0.1120 0.3705; 0.2500 0.6117 0.3697; 0.7256 0.1163 0.2779; 0.7263 0.6165 0.2773"}}, "notes_on_the_results": {"doubts": ["With the host's own atoms put back, the film with the dopants in the second layer relaxes in PET-MAD to 0.32 eV over the undoped film, so its values probably include a lasting rearrangement of the host.", "With the dopants in the middle, the bonds of a face's layer change by 0.42 Å, though the film passes our mark, so the values that count from it include that rearrangement."]}, "run_times": ["a crystal's r²SCAN+rVV10 relaxation in VASP, with steps from PET-MAD, 2 runs (12 atoms): 281 to 473 s each on 16 vCPUs (AMD EPYC, Intel Xeon).", "a search of the faces with the learned potential PET-MAD, 4 runs (36 to 72 atoms): 195 to 496 s each on 16 vCPUs (AMD EPYC, Intel Xeon).", "a film's r²SCAN+rVV10 relaxation in VASP, with steps from PET-MAD, 13 runs (36 to 72 atoms): 713 to 1,821 s each on 16 vCPUs (AMD EPYC, Intel Xeon).", "a search of the dopants' sites with the learned potential PET-MAD, 12 runs (71 atoms): 261 to 513 s each on 32 vCPUs (AMD EPYC, Intel Xeon).", "a search of the dopants' sites with the learned potential PET-MAD, 9 runs (71 atoms): 25 to 150 s each on 8 vCPUs (AMD EPYC, Intel Xeon).", "a film's single points in VASP, in r²SCAN+rVV10, r²SCAN, PBEsol and the LDA, with Bader's charges by critic2, 4 runs (71 to 72 atoms): 1,359 to 1,625 s each on 16 vCPUs (AMD EPYC).", "a film's one-shot HSE06 single point in VASP, after one in r²SCAN+rVV10, 4 runs (71 to 72 atoms): 883 to 1,134 s each on 16 vCPUs (AMD EPYC, Intel Xeon).", "a crystal's single points in VASP, in r²SCAN+rVV10, r²SCAN, PBEsol and the LDA, with Bader's charges by critic2, 2 runs (2 to 24 atoms): 99 to 302 s each on 8 vCPUs (AMD EPYC).", "a crystal's one-shot HSE06 single point in VASP, after one in r²SCAN+rVV10 (24 atoms): 170 s on 16 vCPUs (AMD EPYC).", "a crystal's r²SCAN+rVV10 relaxation in VASP, with steps from PET-MAD (2 atoms): 77 s on 8 vCPUs (AMD EPYC).", "a crystal's one-shot HSE06 single point in VASP, after one in r²SCAN+rVV10, 2 runs (2 to 12 atoms): 41 to 135 s each on 8 vCPUs (AMD EPYC).", "a crystal's single points in VASP, in r²SCAN+rVV10, r²SCAN, PBEsol and the LDA, with Bader's charges by critic2 (12 atoms): 176 s on 16 vCPUs (AMD EPYC)."]}